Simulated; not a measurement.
{"fragment": "CO", "formula": "CO", "face": "γ-TiAl(110)", "about": "Part of a network of reactions for the thermal atomic layer deposition of TiAl on itself. The slab was cut from the crystal at rev-vdW-DF2's lattice (a = 2.808, c = 4.064 Å), and is 8.4 Å thick, with its lowest 57% of atoms held and Al outermost. Its indices are those of the usual four-atom cell, whose a is √2 times that one. In rev-vdW-DF2 it had the lowest surface energy, by only 1 to 3%, of 8 endings of 5 low-index faces that aren't polar, each in its smallest cell, at chemical potentials midway between those of the film's equilibria with its two neighbouring solids. In rev-vdW-DF2's tests of this slab with Cl, CO and an adatom, a finer k-mesh than the energies' moved an energy of adsorption by up to 0.02 eV (1.3%), a wider cell (where the site was the same) by 0.02 eV (1.4%), and more held layers by 0.09 eV (6.0%), where the percentages are of those energies' mean size. The film is taken to be this form of the crystal, though it may grow in another, or be amorphous. The clean slab has no moment in rev-vdW-DF2, but r²SCAN+rVV10 has a magnetic state that is 5 meV an atom lower, which isn't used.", "method": "Plane-wave PAW DFT. rev-vdW-DF2 made the structures and vibrations, from starts that learned potentials proposed, and r²SCAN+rVV10, optB88-vdW and RPBE are single points on those structures. optB88-vdW is close kin to rev-vdW-DF2, so their agreement shows little, and RPBE has no dispersion, so it binds large fragments too weakly. A star marks what is adsorbed. Each fragment is alone in its cell on a clean face, where a film that grows is crowded and rough. Energies are electronic, with no zero-point energy unless they say so. The slab is Al48Ti36, with its lowest 48 atoms held, in a cell of 1.37 nm² by 25 Å, with a dipole correction. Its k-mesh is 2×2 shifted for structures and 3×3 for energies, which are extrapolated from a Gaussian smearing of 0.2 eV. Each energy had a search for lower electronic states. rev-vdW-DF2's also tested for a magnet, and the other methods have spin only where it found one. Free molecules and solids were relaxed in rev-vdW-DF2 too, in cells and meshes of their own, and each method has one cutoff for them and the slab. Atoms count as bonded within 1.22 times the sum of their covalent radii plus 0.1 Å, and hollows of different stacking aren't told apart. Wavenumbers are with the slab held still, so by the reduced mass the stretch of a bond to one of its atoms is too low, by up to about half where that atom is much the lighter.", "search": "The learned potential PET-MAD relaxed 40 starts, which were made by docking it at random sites. It then tried 16 changes to the lowest. Another learned potential relaxed 48 more starts. DFT relaxed 3 of the proposed structures.", "known_errors": ["Against 9 binding energies of H, O and small molecules on Ru, Rh and Ir, derived from measurements, the mean absolute error was 0.33 eV (29% of the mean size) in rev-vdW-DF2, 0.49 (43%) in r²SCAN+rVV10, 0.33 (29%) in optB88-vdW and 0.29 (25%) in RPBE. In rev-vdW-DF2, all of them were too strong. RPBE's error is mostly that of NH₃ and two alkanes, which it binds too weakly or not at all. In rev-vdW-DF2, 7 differences between them of over 0.2 eV (0.61 on average) were 25% off, and 100% had the right sign. So rev-vdW-DF2 missed our pass mark (0.2 eV and 25%, with differences under 50% off and 85% right in sign). Trends between faces are barely tested. No measured case had a halogen, a precursor or a large ligand, or was on Mo or a compound.", "A random 75 early fragments were searched again, about three times as hard and from another seed. In rev-vdW-DF2 that found a state over 0.1 eV lower (3% of a mean formation energy) in 6 of them, by at most 0.8 eV. The larger ones among them had had about 50 to 65 starts on PET-MAD, where later ones have 112."], "adsorption_energy_eV": {"reaction": "CO(g) → CO*", "rev-vdW-DF2": -1.6, "r²SCAN+rVV10": -1.69, "optB88-vdW": -1.58, "RPBE": -0.9, "range": "0.79 eV, 55% of their mean size (0.11 eV without RPBE)", "signs": "agree"}, "formation_energy_eV": {"reaction": "CH4(g) + H2O(g) → CO* + 3 H2(g)", "rev-vdW-DF2": 1.15, "r²SCAN+rVV10": 1.38, "optB88-vdW": 1.05, "RPBE": 1.82, "range": "0.77 eV, 57% of their mean size (0.33 eV without RPBE)", "signs": "agree"}, "desorption": {"about": "Whole, by detailed balance with an ideal gas, assuming that every collision sticks with no barrier, on 15 sites a nm². It may react sooner. The adsorbate's atoms vibrate harmonically on a rigid slab, with imaginary modes and those under 50 cm⁻¹ raised to that, which understates the entropy of what is loosely bound.", "°C": [200, 300, 400], "rev-vdW-DF2_zero_point_change_on_adsorbing_eV": 0.05, "free_energy_of_adsorption_at_10_Pa_eV": {"rev-vdW-DF2": [-0.4, -0.15, 0.09], "r²SCAN+rVV10": [-0.49, -0.25, 0.0], "optB88-vdW": [-0.38, -0.13, 0.11], "RPBE": [0.31, 0.55, 0.8]}, "log10_rate_constant_per_s": {"rev-vdW-DF2": [-0.1, 2.8, 4.8], "r²SCAN+rVV10": [-1.1, 2.0, 4.1], "optB88-vdW": [0.2, 3.0, 5.0], "RPBE": [7.4, 9.0, 10.1], "range": [8.5, 7.0, 6.0], "range_without_RPBE": [1.3, 1.0, 0.9]}}, "in_rev-vdW-DF2": {"bonded": "C to 2 Al and 2 Ti; O to 1 Al", "bonds_to_the_slab_Å": {"C1–Ti(s)": [1.96, 2.22], "C1–Al(s)": [2.16, 2.21], "O2–Al(s)": [1.9]}, "own_bonds_Å": {"C1–O2": 1.33}, "bader_charge_e": -2.05, "bader_charges_e": {"C1": -0.78, "O2": -1.27}, "work_function_eV": {"clean": 4.29, "with_it": 4.33}, "d_band_centre_of_the_bonded_atoms_when_clean_eV": 1.13, "largest_move_of_a_slab_atom_Å": 0.27, "wavenumbers_cm-1": "96 342 394 423 477 1150", "poses_and_their_eV_above_it_on_the_structures_mesh": [["C to 2 Al and 2 Ti; O to 1 Al", 0.0], ["C to 2 Al and 2 Ti", 0.24]], "structure_Å": "C1 0.00 0.00 0.27; O2 0.68 0.75 1.14; Ti(s) -0.02 -1.20 -1.29; Ti(s) -0.01 1.63 -1.24; Al(s) 2.20 0.17 0.17; Al(s) -2.14 0.19 0.06"}, "run_times": ["a search for a fragment's poses with the learned potential PET-MAD (86 atoms): 202 s on 16 vCPUs (AMD EPYC).", "relaxations with a learned potential, and not DFT (86 atoms): 5 s on one shared H100.", "rev-vdW-DF2 relaxation of a slab, 4 runs (84 to 86 atoms): 24 to 202 s each on 16 vCPUs (AMD EPYC, Intel Xeon).", "rev-vdW-DF2 single point on a slab, with a search for lower electronic states, 3 runs (84 to 86 atoms): 22 to 260 s each on 16 vCPUs (AMD EPYC).", "r²SCAN+rVV10 single point on a slab, with a search for lower electronic states, 2 runs (84 to 86 atoms): 85 to 135 s each on 16 vCPUs (AMD EPYC).", "optB88-vdW single point on a slab, with a search for lower electronic states, 2 runs (84 to 86 atoms): 35 to 45 s each on 16 vCPUs (AMD EPYC).", "RPBE single point on a slab, with a search for lower electronic states, 2 runs (84 to 86 atoms): 26 to 39 s each on 16 vCPUs (AMD EPYC).", "rev-vdW-DF2 force constants of an adsorbate by finite differences in the DFT code (86 atoms): 141 s on 16 vCPUs (AMD EPYC)."]}